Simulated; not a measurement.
{"subject": "Diffusion of one N adatom on bare RuAl(110)", "series": ["Adatoms on bare RuAl(110), in which the adatom changes", "N adatoms on bare faces of compounds and semiconductors, in which the substrate changes"], "substrate": "The cell has Al₃₂Ru₃₂ and one adatom, in 11.91 × 10.31 Å at 125°, and is 21.8 Å high. The slab was cut from the bulk crystal, with 4 atomic layers. The lowest 2 are held at the bulk's places. Its lattice constants are r²SCAN+rVV10's. In r²SCAN+rVV10 this slab is slightly lower with weak magnetic moments, which may be an artefact of the functional. The clean slab was relaxed in each semilocal method, also from one random shake, which found nothing lower by over 0.02 eV.", "method": {"rev-vdW-DF2": "Plane-wave PAW in the DFT code, with a cutoff of 510 eV (the middle of a smooth one), 3 × 3 k-points centred on Γ, Gaussian smearing of 0.15 eV extrapolated to zero, and a dipole correction. Sites and saddles were run without spin, unless a test of each found a lower magnetic state. Each site and saddle is converged to 0.03 eV/Å on DFT's own forces, and each saddle's DFT curvature along its path is negative or nearly zero, unless a doubt says otherwise. Forces had an SCF tolerance of 1e-6 eV an atom, which is looser than the default. Each energy had the default, and the program's search for lower electronic states. In a magnetic slab that search keeps the order of the slab's moments.", "r²SCAN+rVV10": "Converged in the same way in the same cell, with a cutoff of 510 eV. Its points began at rev-vdW-DF2's, and it had no search of its own for other sites or paths.", "RPBE": "Converged in the same way in the same cell, with a cutoff of 510 eV. Its points began at rev-vdW-DF2's, and it had no search of its own for other sites or paths.", "search": "The learned potential PET-MAD-S v1.6.0, corrected to this case's 17 rev-vdW-DF2 points, proposed the structures. From 9 unlike places it found 3 sites and traced 4 paths between sites. Exchange with the surface's atoms isn't covered. Every energy here is DFT's, but which sites a saddle joins, and the stability of each point in other directions, rest on that corrected potential.", "left_out": "The energies have no zero-point or thermal part, and no spin–orbit coupling. The cell is neutral, and the surface has no defects but those named."}, "known_errors": ["Against 87 measured barriers on flat faces, mostly of metals, r²SCAN+rVV10's median error is 26% (0.08 eV), more often too high than too low, which misses our mark of 20%. Between cases that share an adatom or a substrate and differ by over 0.1 eV, it has the right order in 169 of 186 pairs, with a mean error of 47% of the mean difference. The measurements have errors too, and those of different laboratories sometimes differ severalfold. Only 9 of them aren't on metals (Ge(001), Si(001), TiO2(110), graphene), and there the median error is 31% (0.09 eV), or 26% in PBEsol.", "Against 26 measured adsorption energies of metal atoms, nearly all on metals, r²SCAN+rVV10's median error is 26% (0.53 eV; always guessing the measured median gives 15%), and it binds too strongly in 21. That misses our mark of 10%.", "A harder search from other starts, begun on another potential, was made for 19 random cases of this sort (4 slower ones, on the less symmetric faces above all, had not ended, and may do worse). It changed 1 of 18 barriers by over 0.03 eV (+0.12 eV), and 3 more had a value in only one of the searches. Rearranged structures are only met by chance, and it met one over 0.1 eV below the usual search's lowest in 4 of those cases. In one its lowest site was 0.1 eV (3%) lower.", "Thicker or wider slabs of this sort weren't tried with an adatom."], "meanings": "An adsorption energy is from the clean slab and the free atom, and is negative where the atom binds. A barrier for hopping is the highest saddle on the lowest route that was found from the adatom's lowest site to a copy of it, less that site's energy. A structure counts as rearranged, and not as a site, if an atom of the slab has left its place, or if the adatom lies over 2 Å below where it would touch the slab from above (by covalent radii).", "doubts": ["Some of these results are doubtful; see the notes after them."], "energies_eV": {"barrier for hopping, in the easiest direction": {"rev-vdW-DF2": 1.183, "r²SCAN+rVV10": 1.282, "RPBE": 1.126}, "adsorption energy": {"rev-vdW-DF2": -6.035, "r²SCAN+rVV10": -5.784, "RPBE": -5.499}}, "agreement_between_methods": ["The barrier for hopping spans 0.156 eV among these 3 methods, or 13% of their mean size.", "The adsorption energy spans 0.536 eV among these 3 methods, or 9% of their mean size.", "They agree on the sign of each energy that more than one of them gives."], "rates_per_second": {"about": "At 25, 100, 250 and 400 °C, for crossing one copy of that saddle from the site that its barrier counts from, by transition-state theory with no tunnelling or recrossing. Every method takes rev-vdW-DF2's prefactors, which treat the adatom alone, on a held slab, as a quantum harmonic oscillator. The prefactors haven't been checked against measurements, and an error of 0.1 eV in a barrier changes a rate 49-fold at 25 °C and 5.6-fold at 400 °C.", "hopping, in the easiest direction": {"prefactor": "9.4e12, 9.2e12, 9.0e12, 8.9e12 (from vibrations of 8.4, 16.3 and 17.7 THz at the site, and 13.6 and 20.4 THz across the saddle)", "rev-vdW-DF2": "9.5e-8, 9.7e-4, 3.6e1, 1.2e4", "r²SCAN+rVV10": "2.0e-9, 4.5e-5, 4.0e0, 2.3e3", "RPBE": "8.7e-7, 5.7e-3, 1.3e2, 3.3e4", "fastest_over_slowest": "4.3e2, 1.3e2, 32, 15"}}, "routes_in_rev-vdW-DF2": {"barrier for hopping, in the easiest direction": "Routes of this height span the whole plane. On the corrected potential one of them has 2 moves, of 2.2 and 2.2 Å, and advances by (-3.0, 0.0) Å."}, "sites_and_saddles_in_rev-vdW-DF2": {"lowest site": {"nearest_neighbours_A": "2 Ru at 1.86", "height_over_the_clean_slab's_outermost_atom_A": 1.08, "most_displaced_atom_of_the_slab": "Al, by 0.18 Å", "adatom's_Bader_charge_e": -1.11, "adatom's_Hirshfeld_moment_muB": 0.0, "change_in_the_work_function_eV": 0.15, "atoms_around_the_adatom_A": "N 0.00 0.00 0.00; Ru 1.44 -0.54 -1.04; Ru -1.44 -0.54 -1.04; Al 0.00 1.74 -1.03; Al 0.00 -2.77 -1.12; Al 0.00 -0.54 -3.23; Al -2.99 1.57 -1.09; Al 2.99 1.57 -1.09; Ru -1.48 1.55 -3.18; Ru 1.49 1.55 -3.18; Al -2.96 -2.63 -1.05; Al 2.96 -2.63 -1.05; Ru -1.52 3.72 -1.12; Ru 1.53 3.72 -1.12"}, "saddle of the hop": {"energy_over_the_lowest_site_eV": 1.183, "nearest_neighbours_A": "1 Ru at 1.79, 1 Al at 1.89", "height_over_the_clean_slab's_outermost_atom_A": 1.22, "most_displaced_atom_of_the_slab": "Al, by 0.19 Å", "adatom's_Bader_charge_e": -1.22, "adatom's_Hirshfeld_moment_muB": 0.0, "change_in_the_work_function_eV": 0.19, "adatom's_rough_share_of_the_motion_along_the_path": 0.9, "atoms_around_the_adatom_A": "N 0.00 0.00 0.00; Ru -0.59 -1.23 -1.15; Al 1.03 1.07 -1.18; Al -1.97 1.00 -1.17; Ru 2.45 -1.19 -1.22; Ru -0.51 3.13 -1.28; Ru -0.52 0.88 -3.31; Al 0.97 -3.31 -1.26; Al 0.96 -1.22 -3.33; Ru -3.41 -1.19 -1.28; Al -1.99 -3.37 -1.22; Al -2.00 -1.22 -3.40; Ru 2.48 3.06 -1.26"}, "other site 1": {"energy_over_the_lowest_site_eV": 0.479, "nearest_neighbours_A": "2 Al at 1.88, 2 Ru at 2.07", "height_over_the_clean_slab's_outermost_atom_A": 0.71, "most_displaced_atom_of_the_slab": "Al, by 0.31 Å", "adatom's_Bader_charge_e": -1.64, "adatom's_Hirshfeld_moment_muB": 0.0, "change_in_the_work_function_eV": 0.08, "atoms_around_the_adatom_A": "N 0.00 0.00 0.00; Al -1.78 0.00 -0.61; Al 1.78 0.00 -0.61; Ru 0.00 -1.93 -0.73; Ru 0.00 1.93 -0.73; Ru 0.00 0.00 -2.84; Ru -3.07 2.15 -0.75; Ru 3.07 -2.15 -0.75; Ru -3.08 -2.15 -0.75; Ru 3.08 2.15 -0.75; Al -1.49 2.09 -2.84; Al 1.49 2.09 -2.84; Al -1.49 -2.09 -2.84; Al 1.49 -2.09 -2.84; Ru -2.99 0.00 -2.85; Ru 3.00 0.00 -2.85"}}, "clean_surface": {"work_function_eV": {"rev-vdW-DF2": 4.91, "r²SCAN+rVV10": 4.83, "RPBE": 4.59}, "top_layer's_d_band_centre_from_the_Fermi_level_eV": {"rev-vdW-DF2": {"Ru": -0.86}}, "largest_Hirshfeld_moment_of_an_atom_muB": {"rev-vdW-DF2": 0.0, "r²SCAN+rVV10": 0.32, "RPBE": 0.0}}, "free_atom": {"moment_muB": {"rev-vdW-DF2": 3.0, "r²SCAN+rVV10": 3.0, "RPBE": 3.0}}, "notes_on_the_results": {"doubts": ["For the saddle of the hop and clean slab, the program warned in r²SCAN+rVV10 that a lower magnetic order may exist.", "For the lowest site, the program warned in r²SCAN+rVV10 that it couldn't confirm the electronic state as the lowest.", "The clean slab is magnetic in r²SCAN+rVV10 (up to 0.32 μB on an atom), but not in rev-vdW-DF2 and RPBE. That magnetism may be an error of the functional, which its values then carry."]}, "run_times": ["r²SCAN+rVV10 relaxation of a clean slab (64 atoms): 1,254 s on 16 vCPUs (AMD EPYC).", "rev-vdW-DF2 relaxation of a clean slab, 2 runs (64 atoms): 90 to 283 s each on 16 vCPUs (AMD EPYC).", "search for sites and paths on the learned potential PET-MAD-S v1.6.0 (65 atoms): 142 s on 8 vCPUs (AMD EPYC).", "rev-vdW-DF2 single points that steer the search in the DFT code, 2 runs (65 atoms): 81 to 114 s each on 16 vCPUs (AMD EPYC, Intel Xeon).", "search for sites and paths on the learned potential PET-MAD-S v1.6.0, corrected to the DFT points so far, 3 runs (65 atoms): 135 to 314 s each on 8 vCPUs (AMD EPYC).", "rev-vdW-DF2 points that settle a minimum, and its search for lower states, in the DFT code, 2 runs (65 atoms): 164 to 245 s each on 16 vCPUs (AMD EPYC).", "rev-vdW-DF2 points that settle a saddle, and its search for lower states, in the DFT code (65 atoms): 318 s on 16 vCPUs (AMD EPYC).", "rev-vdW-DF2 single point of a clean slab, with the search for lower states, in the DFT code (64 atoms): 223 s on 16 vCPUs (Intel Xeon 6975P-C).", "rev-vdW-DF2 states of a free atom in the DFT code (1 atoms): 34 s on 8 vCPUs (AMD EPYC).", "rev-vdW-DF2 single points for the adatom's vibrations in the DFT code, 2 runs (65 atoms): 160 to 226 s each on 16 vCPUs (Intel Xeon 6975P-C, Intel Xeon Platinum 8488C).", "r²SCAN+rVV10 single point of a clean slab, with the search for lower states, in the DFT code (64 atoms): 528 s on 16 vCPUs (AMD EPYC).", "r²SCAN+rVV10 states of a free atom in the DFT code (1 atoms): 41 s on 8 vCPUs (AMD EPYC).", "r²SCAN+rVV10 points that settle a minimum, and its search for lower states, in the DFT code (65 atoms): 917 s on 16 vCPUs (AMD EPYC).", "r²SCAN+rVV10 points that settle a saddle, and its search for lower states, in the DFT code (65 atoms): 770 s on 16 vCPUs (AMD EPYC).", "RPBE relaxation of a clean slab, 2 runs (64 atoms): 79 to 199 s each on 16 vCPUs (AMD EPYC).", "RPBE single point of a clean slab, with the search for lower states, in the DFT code (64 atoms): 367 s on 16 vCPUs (Intel Xeon).", "RPBE states of a free atom in the DFT code (1 atoms): 16 s on 8 vCPUs (AMD EPYC).", "RPBE points that settle a minimum, and its search for lower states, in the DFT code (65 atoms): 247 s on 16 vCPUs (AMD EPYC).", "RPBE points that settle a saddle, and its search for lower states, in the DFT code (65 atoms): 206 s on 16 vCPUs (AMD EPYC)."]}